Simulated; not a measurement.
{"formula": "PbNiO3", "space_group": "R3c", "property": "magnetic ground state among collinear orders", "method": {"name": "r²SCAN+U (U = 2.4 eV on Ni)", "program": "dft", "known_error": "On oxides and halides with a U in our tests, it told rightly whether a magnet has a net moment or is an antiferromagnet in 158 of 184, missed measured ordered moments by 0.3 μB on average, and gave an order to 10 of 11 that really have none. Its competing phases and elements may have used any of our builds. Put on one zero, their energies agreed within 0.13 meV per atom in nine of ten, but about one magnetic run in fifty ended in another state."}, "notes": ["The moments are spins alone, and a site's is that within a sphere whose radius is about 0.4 of its atom's shortest bond.", "The values with spin–orbit coupling rest on a further run, with no atom moved and the spins started along c. All the others leave it out.", "In our tests on oxides of divalent Mn or Ni, the gap in r²SCAN with a U was mostly too narrow, by up to 1.8 eV."], "caution": "Some of these results are doubtful; see the notes after them.", "values": {"magnetic_order": "antiferromagnetic", "kind_of_order_is_decided_in_this_method": true, "net_moment_μB_per_formula_unit": 0.0, "site_moments_μB": {"Ni": [1.67, -1.67]}, "with_spin_orbit": {"sizes_of_spin_moments_μB": {"Ni": 1.67}}, "without_it_on_the_same_k_points": {"sizes_of_spin_moments_μB": {"Ni": 1.67}}, "list_of_orders": [{"order": "the ground state's order (spins opposed in all of the Ni–Ni pairs at 3.91 Å and none at 5.39 Å)", "energy_meV_per_magnetic_atom": -42}, {"order": "spins opposed in 2/3 of the Ni–Ni pairs at 3.91 Å and 2/3 at 5.39 Å", "energy_meV_per_magnetic_atom": -29}, {"order": "spins opposed in half of the Ni–Ni pairs at 3.91 Å and 2/3 at 5.39 Å", "energy_meV_per_magnetic_atom": -22}, {"order": "spins opposed in half of the Ni–Ni pairs at 3.91 Å and none at 5.39 Å", "energy_meV_per_magnetic_atom": -22}, {"order": "parallel spins", "energy_meV_per_magnetic_atom": 0}]}, "structure": {"cell": {"a": 5.381, "c": 14.159}, "sites": [["Pb", "6a", 0, 0, 0], ["Ni", "6a", 0, 0, 0.2123], ["O", "18b", 0.0507, 0.356, 0.2818]], "relaxed_in": "r²SCAN+U (U = 2.4 eV on Ni)", "starting_structure": "a calculated one from the Materials Project"}, "ground_state": {"method": "r²SCAN+U", "program": "dft", "energy_above_hull_meV_per_atom": 0}, "notes_on_the_results": {"notes": ["By their coarse meshes of k-points, the list's energies can be several meV off.", "Spins are opposed in all of the Ni–Ni pairs at 3.90 Å and in none at 5.38 Å. The spins form alternating (001) layers, 2.4 Å apart.", "This is the lowest state found from seven collinear starts. The list's distances and energies, per Ni, are from rougher runs with fewer k-points, on the structure relaxed from parallel spins. With the two compared states relaxed and with the full k-points, this state lies 45 meV per Ni below parallel spins. The list leaves out further states, from −15.3 up. In the list, the state at 0 is a metal.", "The electrons with a U may settle in several states, and this is the lowest that a search found in this cell."]}}